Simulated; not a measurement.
{"formula": "HgCd2Te3", "space_group": "Cmc2_1", "property": "point defect", "of": {"defect": "Cd on Hg's site"}, "method": {"name": "r²SCAN+rVV10 supercell at one k-point, searched from several starting structures in PBEsol, corrected for its size, and set against HSE06's band edges", "program": "VASP 6.6.1, with our DFT code for the band edges and the permittivity, and pydefect 0.10.1 for the correction"}, "notes": ["Charges from +2 to −2 were calculated, in a supercell of 48 atoms whose images lie 11.0 Å apart. There, at one mean-value k-point, away from Γ, VASP relaxed 14 defect structures with PBEsol, and then, with r²SCAN+rVV10, the best at each charge that the defect held. A relaxation stops, often at its first step in the second functional, once it is predicted to gain under 4 meV more in the first or 8 meV in the second, and that gain is counted. One that runs out of steps may have up to 50 meV left. The size correction (after Kumagai and Oba) uses a static permittivity of 12.5 to 13.5 by axis.", "An electron that might trap itself beside it wasn't sought. Only the nearest neighbours are listed, so longer bonds may be left out.", "The remaining notes are on the crystal's structure and ground state.", "The ground state's two gaps alone don't show whether spin–orbit coupling has inverted the bands.", "Without spin–orbit coupling, a narrow gap in r²SCAN+rVV10 of a compound of Sb, Te, Hg or Tl can be too wide as well as too narrow.", "With spin–orbit coupling a gap in r²SCAN+rVV10 is usually too narrow, unless the bands are inverted, so it needn't be nearer the real one than the gap without."], "caution": "Some of these results are doubtful; see the notes after them.", "structure": {"cell": {"a": 13.802, "b": 7.971, "c": 7.563}, "sites": [["Hg", "4a", 0, 0.1668, 0], ["Cd", "8b", 0.1669, 0.3333, 0.4988], ["Te", "4a", 0, 0.167, 0.374], ["Te", "8b", 0.1669, 0.3338, 0.8723]], "relaxed_in": "r²SCAN+rVV10", "starting_structure": "a calculated one from the Open Quantum Materials Database"}, "values": {"host_band_gap_eV": 1.06, "stable_charges": [0], "transition_levels": [], "formation_energy_with_fermi_level_at_valence_band_top_eV": {"0": -0.03}, "formation_energy_with_fermi_level_in_mid_gap_eV": -0.03, "growth_for_these_energies": {"favours_the_defect": "most", "chemical_potentials_from_elements_at_0_K_eV": {"Cd": -1.03, "Hg": -0.32}, "in_equilibrium_with": ["the phases into which the crystal would decompose, in its place", "solid CdTe from the Materials Project", "solid HgTe from the Materials Project"]}}, "ground_state": {"method": "r²SCAN+rVV10", "program": "our DFT code", "energy_above_hull_meV_per_atom": 8, "magnetic_order": "none"}, "notes_on_the_results": {"notes": ["Aligned by the mean electrostatic potential, HSE06's valence-band top lies 0.21 eV below r²SCAN+rVV10's, and its conduction-band bottom 0.20 eV above r²SCAN+rVV10's, whose gap is 0.65 eV with the supercell's settings. These values leave out spin–orbit coupling, which narrows the ground state's gap by 0.25 eV. Unless it is said below, a deep level stays put while those edges move, so its depth changes by that edge's shift.", "The defect is neutral at every Fermi level, with no level in the gap.", "At a charge of 0, it has 4 Te at 2.82 Å, where Hg had 4 Te at 2.83 Å.", "These energies put the crystal 8 meV per atom above its competing phases of other formulas, which is within the functional's error, so it is taken as level with them, which narrows the chemical potentials' range or fixes them.", "When neutral it costs about nothing, so it mixes freely with the host.", "Another form of this crystal is 4 meV per atom lower, so this one may be unstable to a distortion that this supercell can't hold."], "on_the_method": {"known_error": "This sort of defect wasn't checked systematically, but donors' levels deeper than 0.1 eV were 0.4 eV from measured ones on average, and anion vacancies' 0.6 eV; formation energies were 0.5 eV off for Schottky and Frenkel pairs, nearly all in halides, and a like calculation of neutral oxygen vacancies was 0.8 eV off."}}, "run_times": {"this_property": ["Our DFT code, r²SCAN single point, 2 runs (12 atoms): 16 s (3×3×3 k-mesh) and 32 s (90 k-points) on 4 vCPUs (AMD EPYC).", "Our DFT code, r²SCAN single point with band energies (12 atoms, 60 k-points, bands at 70 k-points): 29 s on 16 vCPUs (AMD EPYC).", "Our DFT code, r²SCAN single point with band energies (12 atoms, 60 k-points, bands at 4 k-points): 26 s on 4 vCPUs (AMD EPYC).", "Our DFT code, HSE06 single point (12 atoms, 36 k-points): 2.9 min on 16 vCPUs (AMD EPYC).", "Our DFT code, r²SCAN single point with band energies (12 atoms, 60 k-points, bands at 4 k-points): 28 s on 4 vCPUs (AMD EPYC).", "Our DFT code, r²SCAN DFPT Γ-point phonons, permittivity and Born charges with their ground state (12 atoms, 90 k-points, further k-points of its own for the field's response): 3.2 min on 16 vCPUs (AMD EPYC).", "pydefect, finite-size charge corrections, 11 runs: 2 to 3 s each on 4 vCPUs (Intel Xeon), summing to 25 s.", "Its runs, timed or not, include those on the perfect crystal, and any on an element, but not those behind its hull of competing phases."]}}